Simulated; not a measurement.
{"formula": "UTaN2", "space_group": "Pnma", "property": "plasma frequency and Fermi velocity", "method": {"name": "r²SCAN", "program": "The DFT code and BoltzTraP2 26.3.1", "known_error": "In our tests on 28 metals, its plasma frequencies missed the measured ones by 13% in the median and were mostly too high, most of all in the magnets Fe and FeSn, at 1.7 and 2.6 times the measured."}, "notes": ["BoltzTraP2 interpolated the bands from 2055 irreducible k-points. The sums over the Fermi surface are at 300 K, without spin–orbit coupling. The plasma frequency is Drude's, unscreened. All electrons are taken to have one mean free path λ, which isn't calculated. Correlations that make electrons heavier are left out.", "In reality an actinide's 5f bands are much changed by spin–orbit coupling and by correlation, which are left out, so these figures are only a rough guide wherever those bands reach the Fermi level.", "These are the figures of the magnetic order that is given, and can change much with that order.", "The remaining notes are on the crystal's structure and ground state.", "A partly filled 5f shell has several states in r²SCAN, and a calculation can end in one that is up to 0.1 eV per atom above the lowest, with another gap and another ranking of the magnetic orders. In our tests, r²SCAN's volumes for metals with moments on uranium ran from 4% too small to 7% too large. In our tests against measurement, r²SCAN bound U₂N₃ too strongly, by 0.12 to 0.15 eV per atom, though it had UN's formation energy right.", "DFT can miss strong correlation in the 5f bands of uranium, so the real states at the Fermi level may be quite different.", "r²SCAN can give a metal moments that are too large, or that the real one lacks, and can choose the wrong order."], "caution": "The crystal's structure or ground state is in some doubt; see the notes after the results.", "values": {"plasma_frequency_eV": 1.81, "rms_fermi_velocity_1e5_m_per_s": 1.96, "resistivity_times_mean_free_path_1e-16_ohm_m2": 31.7, "lowest_plasma_frequency_eV": 1.47, "highest_plasma_frequency_eV": 2.3, "resistivity_times_mean_free_path_along_best_axis_1e-16_ohm_m2": 20.5, "resistivity_times_mean_free_path_along_worst_axis_1e-16_ohm_m2": 46.5}, "structure": {"cell": {"a": 5.702, "b": 3.237, "c": 10.978}, "sites": [["U", "4c", 0.0777, 0.25, 0.1425], ["Ta", "4c", 0.4302, 0.25, 0.8967], ["N", "4c", 0.1672, 0.25, 0.7557], ["N", "4c", 0.257, 0.25, 0.4928]], "relaxed_in": "r²SCAN", "starting_structure": "a calculated one from the Materials Project"}, "ground_state": {"method": "r²SCAN", "program": "dft", "energy_above_hull_meV_per_atom": 0, "magnetic_order": "antiferromagnetic"}, "notes_on_the_results": {"notes": ["The plasma frequency is 2.30 eV along b, 1.53 along a and 1.47 along c, with a root mean square of 1.81. On their own k-mesh, these sums have 0.41 states per eV and atom at the Fermi level.", "The resistivity times λ is 20.5 × 10⁻¹⁶ Ω m² along b, 40.9 along a and 46.5 along c, with a harmonic mean of 31.7.", "The remaining notes are on the crystal's structure and ground state.", "The ground state's moments on uranium are the spins alone, without the orbital moments that spin–orbit coupling brings. The real moments on uranium, and their order, may be quite different, and in many such metals they vanish."]}, "run_times": {"this_property": ["r²SCAN single point with band energies, 11 runs (16 atoms, 512 k-points, spin-polarised): from 43 s to 1.9 min (both of those: bands at 320 k-points) on 16 vCPUs, summing to 14 min.", "BoltzTraP2, band interpolation and Boltzmann transport, 4 runs (16 atoms, 24 bands): from 4 s (105 irreducible k-points) to 24 s (2,055 irreducible k-points) on 4 vCPUs (AMD EPYC), summing to 40 s.", "Together these used 3.6 vCPU-hours."]}}